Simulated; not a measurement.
{"formula": "Au2Sn3", "space_group": "C2/m", "property": "Mössbauer parameters", "of": {"nucleus": "119Sn"}, "method": {"name": "r²SCAN", "program": "dft", "known_error": "In our tests its isomer shifts missed 27 measured ones by 0.12 mm/s on average, and its splittings were typically a quarter off, and too large for tin(II)."}, "notes": ["The parameters are for atoms at rest. Velocities are for the γ ray of 23.87 keV. The splitting has the sign of eQVzz, for the excited level's tabulated quadrupole moment Q of −132 mb (Stone, IAEA, INDC(NDS)-0833, 2021). A site's number counts its element's sites in the structure's order.", "The isomer shift is against CaSnO₃ or SnO₂, from the density at the nucleus by a straight line that is fitted to the measured shifts of 27 sites. How well it ranks similar crystals hasn't been tested.", "Spin–orbit coupling is left out, which can move the gradients at and beside Au and Sn. In our tests it moved some heavy elements' by next to nothing, and Bi's in Bi₂Se₃ by over half.", "Where the asymmetry is near 1, the signs and Vzz's axis say little."], "caution": "The crystal's structure or ground state is in some doubt; see the notes after the results.", "values": {"sites": {"Sn1": {"isomer_shift_mm_per_s": 2.75, "quadrupole_splitting_mm_per_s": -1.95, "Vzz_1e21_V_per_m2": 23.0, "asymmetry": 0.39, "Vzz_axis": "at 89° to its shortest bond (to Au)"}, "Sn2": {"isomer_shift_mm_per_s": 2.54, "quadrupole_splitting_mm_per_s": -0.43, "Vzz_1e21_V_per_m2": 5.09, "asymmetry": 0.39, "Vzz_axis": "towards a neighbouring Au"}, "Sn3": {"isomer_shift_mm_per_s": 2.58, "quadrupole_splitting_mm_per_s": -0.77, "Vzz_1e21_V_per_m2": 9.23, "asymmetry": 0.27, "Vzz_axis": "at 86° to its shortest bond (to Au)"}, "Sn4": {"isomer_shift_mm_per_s": 2.42, "quadrupole_splitting_mm_per_s": 0.66, "Vzz_1e21_V_per_m2": -7.96, "asymmetry": 0.08, "Vzz_axis": "towards a neighbouring Au"}, "Sn5": {"isomer_shift_mm_per_s": 2.36, "quadrupole_splitting_mm_per_s": 0.42, "Vzz_1e21_V_per_m2": 4.39, "asymmetry": 0.99}}, "mean_isomer_shift_mm_per_s": 2.51}, "structure": {"cell": {"a": 17.551, "b": 4.312, "c": 10.043, "beta": 97.19}, "sites": [["Au", "4i", 0.1367, 0, 0.4684], ["Au", "4i", 0.1896, 0, 0.1492], ["Au", "4i", 0.4664, 0, 0.1742], ["Sn", "2a", 0, 0, 0], ["Sn", "4i", 0.0293, 0, 0.6525], ["Sn", "4i", 0.2912, 0, 0.3918], ["Sn", "4i", 0.3252, 0, 0.0283], ["Sn", "4i", 0.3816, 0, 0.7222]], "relaxed_in": "r²SCAN", "starting_structure": "a calculated one from the Alexandria database"}, "ground_state": {"method": "r²SCAN", "program": "dft", "energy_above_hull_meV_per_atom": 60, "magnetic_order": "none"}, "notes_on_the_results": {"notes": ["At Sn5 the asymmetry is so near 1 that the quadrupole splitting and Vzz have no sign.", "By Löwdin's projections, Sn1's valence shell holds 1.77 s and 2.45 p electrons, of which the p orbital along the axis of Vzz holds 0.64 electrons, and the two across it 0.91 each on average; Sn3's valence shell holds 1.73 s and 2.50 p electrons, of which the p orbital along the axis of Vzz holds 0.76 electrons, and the two across it 0.87 each on average; Sn4's valence shell holds 1.68 s and 2.53 p electrons, of which the p orbital along the axis of Vzz holds 0.91 electrons, and the two across it 0.81 each on average. These counts move charge from anions to cations, so they compare only between sites with like neighbours, and to about 0.03 electron. In our tests such counts followed large changes of a gradient, but not always those of about 10%. In a few test crystals an s electron was worth about +3.6 mm/s of shift, and a p electron −0.4.", "The remaining notes are on the crystal's structure and ground state.", "Started from a learned potential's guess instead, DFT relaxes the crystal into another form, with space group C2/m and 24.80 Å³ per atom, which is 7 meV per atom lower.", "The crystal lies 60 meV per atom above another structure of this formula, one from our own calculations in space group Pnma."]}, "run_times": {"this_property": ["r²SCAN single point with electric field gradients, 2 runs (15 atoms): 37 s (240 k-points) and 58 s (540 k-points) on 16 vCPUs (Intel Xeon).", "r²SCAN single point (15 atoms, 240 k-points): 38 s on 16 vCPUs (Intel Xeon).", "Together these used 35 vCPU-minutes."]}}